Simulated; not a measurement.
{"material": "Zr₂Ga on AlAs(001)", "family": "metallic compounds on III–V and II–VI semiconductors", "design": {"semiconductor": "AlAs", "face": "(001)", "contact": "Zr2Ga"}, "name": "Zr₂Ga on AlAs(001)", "semiconductor": "AlAs", "semiconductor_face": "(001)", "contact": "Zr2Ga", "contact_structure": "relaxed from COD 1524521", "contact_space_group": "I4/mcm", "spin": "none, so any magnetic order is left out", "terminating_element": null, "segregated_element": null, "method": "Periodic cells of alternating semiconductor and contact, each with two interfaces and its own orientation of the contact, which takes the strain. The learned potential PET-MAD chose each cell's endings and arrangement. Our DFT code then relaxed all but the semiconductor's middle in r²SCAN (PAW, 480 eV). A barrier joins r²SCAN's Fermi level to the bulk's HSE06 band edges through the electrostatic potential in that middle, with spin–orbit coupling in the valence edge. It and the interface energy are means of the cell's two interfaces. The interface energy is against the bulk semiconductor and the strained contact, whose strain energy is the learned potential's, at the chemical potentials given, which are in the middle of any range that is left free, and against the pure element for any added atoms. That with no reservoir has each cell at the potentials that favour it least, of those that the two crystals allow. A relaxation has settled once its forces are under 0.12 eV/Å and the next step promises under 0.03 eV, or once they are under 0.35 eV/Å and two steps have gained under 0.03 eV.", "check_against_measurements": {"summary": "This method failed its comparison with measurements on such contacts. Against 47 published barriers of cleanly laid contacts on III–V crystals, nearly all pure metals and two on an antimony-covered face, it was 0.30 eV off (root mean square), and 0.19 eV too low on average. The difference between two contacts on one crystal was 0.22 eV off, which is worse than the 0.17 eV of predicting none, though the difference between two semiconductors under one metal did beat that. These compounds, the ordered alloys and interface energies are unchecked. So these values are this method's, and aren't known to be a real contact's.", "properties": {}}, "notes": ["arsenic's chemical potential is against its layers as r²SCAN relaxed them, which lie much further apart than in grey arsenic", "every interface is clean and at 0 K; the search lets the outer 3 to 4 Å of each crystal mix, which for a reactive metal can take up most or all of the contact, as that may be only 11 Å thick", "the search is short and can miss the lowest arrangement, and the barriers have no image lowering or band bending", "the k-mesh is shifted to leave out the zone's centre, so states at a band's very edge aren't sampled; a negative barrier means that the Fermi level lies in the band, and its size is rough", "VASP supplied the band edges' small steps from the k-mesh to the true extrema, and the spin–orbit shift"], "caution": "Some of these results are doubtful; see the notes after them.", "electron_barrier_eV": 0.58, "hole_barrier_eV": 1.41, "hse06_band_gap_eV": 1.99, "interface_energy_J_per_m2": 0.2, "interface_energy_with_no_reservoir_J_per_m2": 0.82, "values_are": "means over the cells", "cells_without_a_result": 0, "barrier_standard_error_eV": 0.1, "barrier_standard_error_is": "from the 0.14 eV by which such a contact's cells usually scatter", "chemical_potentials_against_the_elements_eV": {"Al": -0.63, "As": -0.63, "Zr": -0.4, "Ga": -0.81}, "cells": [{"contact_face": "(110)", "contact_strains_percent": [3.9, 0.3], "area_angstrom2": 80.6, "formula": "Al40As46Ga18Zr43", "electron_barrier_eV": 0.61, "hole_barrier_eV": 1.38, "interface_energy_J_per_m2": 0.18, "rough_electron_barriers_at_the_semiconductors_upper_and_lower_faces_from_the_field_in_its_middle_eV": [0.47, 0.75], "k_mesh": [6, 2, 1], "largest_force_eV_per_angstrom": 0.087, "relaxation_settled": true, "thickest_mixed_layer_angstrom": 2.5, "contact_atoms": 61, "contact_atoms_over_3.6_angstrom_from_the_semiconductors": 36, "structure_from_the_learned_potential": {"lattice_angstrom": [[4.014, 4.014, 0.0], [-12.041, 8.028, 0.0], [5.388, -1.132, 39.97]], "species": ["Zr", "Zr", "Zr", "Ga", "Ga", "Ga", "Ga", "Ga", "Ga", "Zr", "Zr", "Zr", "As", "As", "Zr", "Zr", "Zr", "Zr", "Zr", "As", "As", "As", "Zr", "Zr", "Al", "Al", "Al", "Al", "Al", "As", "As", "As", "As", "As", "Al", "Al", "Al", "Al", "Al", "As", "As", "As", "As", "As", "Al", "Al", "Al", "Al", "Al", "As", "As", "As", "As", "As", "Al", "Al", "Al", "Al", "Al", "As", "As", "As", "As", "As", "Al", "Al", "Al", "Al", "Al", "As", "As", "As", "As", "As", "Al", "Al", "Al", "Al", "Al", "As", "As", "As", "As", "As", "Al", "Al", "Al", "Al", "Al", "As", "As", "As", "As", "As", "Al", "Al", "Al", "Al", "Al", "As", "As", "As", "As", "As", "As", "Zr", "Zr", "Zr", "Zr", "Zr", "Zr", "Zr", "Zr", "Zr", "Ga", "Ga", "Ga", "Ga", "Ga", "Ga", "Zr", "Zr", "Zr", "Zr", "Zr", "Zr", "Zr", "Zr", "Zr", "Zr", "Zr", "Zr", "Ga", "Ga", "Ga", "Ga", "Ga", "Ga", "Zr", "Zr", "Zr", "Zr", "Zr", "Zr", "Zr", "Zr", "Zr"], "cartesian_positions_angstrom": [[-3.039, 7.521, -16.278], [-8.822, 8.628, -16.028], [-1.975, 2.075, -16.002], [-6.926, 10.626, -15.465], [-5.037, 5.591, -15.411], [-7.584, 6.241, -15.293], [-2.583, 4.813, -15.065], [2.651, 3.325, -15.03], [0.037, 4.083, -14.96], [-5.585, 8.356, -14.628], [0.515, 1.365, -14.212], [-0.508, 6.819, -14.254], [-2.702, 8.265, -13.614], [-9.665, 7.629, -13.495], [-7.945, 9.83, -12.759], [-4.231, 6.155, -12.673], [1.849, 4.039, -12.434], [-1.86, 4.032, -12.492], [-8.017, 6.08, -12.177], [-6.047, 8.047, -12.0], [-0.229, 2.189, -11.632], [0.199, 5.91, -11.661], [-1.538, 7.735, -11.223], [-10.665, 8.298, -11.118], [-8.864, 10.321, -10.138], [-3.193, 5.668, -10.133], [-5.941, 9.856, -9.998], [-6.073, 6.156, -9.981], [-2.03, 2.024, -9.882], [2.073, 3.972, -8.605], [-2.078, 7.859, -8.592], [-2.088, 4.056, -8.568], [-9.944, 8.174, -8.559], [-6.027, 8.017, -8.4], [-0.001, 4.016, -7.181], [-4.088, 3.941, -7.112], [-11.984, 8.107, -7.129], [-4.0, 8.001, -7.069], [-8.031, 8.048, -7.041], [-0.004, 2.052, -5.7], [-8.026, 6.011, -5.671], [-8.025, 10.094, -5.694], [0.004, 5.974, -5.694], [-4.018, 5.97, -5.692], [-6.021, 10.034, -4.257], [-2.007, 6.021, -4.257], [-6.021, 6.021, -4.257], [-10.034, 10.034, -4.257], [-2.007, 2.007, -4.257], [-10.034, 8.028, -2.838], [-2.007, 8.028, -2.838], [-6.021, 8.028, -2.838], [2.007, 4.014, -2.838], [-2.007, 4.014, -2.838], [-4.014, 8.028, -1.419], [0.0, 4.014, -1.419], [-4.014, 4.014, -1.419], [-8.028, 8.028, -1.419], [4.014, 4.014, -1.419], [-8.028, 6.021, 0.0], [0.0, 6.021, 0.0], [-4.014, 6.021, 0.0], [-8.028, 10.034, 0.0], [0.0, 2.007, 0.0], [-2.007, 6.021, 1.419], [2.007, 2.007, 1.419], [-2.007, 2.007, 1.419], [-6.021, 6.021, 1.419], [-6.021, 10.034, 1.419], [-2.007, 8.028, 2.838], [2.007, 4.014, 2.838], [-2.007, 4.014, 2.838], [-6.021, 8.028, 2.838], [-10.034, 8.028, 2.838], [0.0, 4.014, 4.257], [-8.028, 8.028, 4.257], [4.014, 4.014, 4.257], [-4.014, 4.014, 4.257], [-4.014, 8.028, 4.257], [0.002, 6.018, 5.682], [-7.986, 10.036, 5.706], [0.01, 2.006, 5.658], [-4.082, 6.014, 5.692], [-8.006, 6.027, 5.728], [-2.051, 5.978, 7.024], [2.012, 2.026, 7.052], [-1.98, 2.0, 7.066], [-5.982, 10.07, 7.148], [-6.039, 6.021, 7.204], [-2.021, 7.896, 8.518], [-1.976, 4.003, 8.489], [2.002, 4.014, 8.499], [-10.059, 8.12, 8.549], [-6.005, 8.1, 8.668], [-3.969, 3.599, 9.836], [-8.085, 8.484, 9.932], [0.018, 4.054, 9.927], [-3.954, 7.68, 10.012], [-0.049, 0.193, 9.942], [-4.212, 5.56, 11.16], [-0.359, 2.148, 11.411], [-8.212, 10.368, 11.585], [0.431, 5.857, 11.595], [-8.39, 7.493, 12.078], [-3.212, 8.157, 12.318], [-1.984, 5.498, 12.815], [1.491, 3.433, 12.846], [-6.053, 6.545, 13.068], [-11.157, 8.335, 12.951], [-5.531, 9.479, 13.12], [-4.45, 3.927, 13.254], [-1.746, 2.348, 13.959], [-8.441, 9.057, 14.366], [-3.35, 7.553, 14.903], [0.065, 4.392, 15.057], [3.002, 3.823, 15.148], [-6.458, 11.031, 15.309], [-7.907, 6.283, 15.401], [-2.684, 4.729, 15.407], [-5.294, 5.504, 15.518], [0.961, 1.782, 15.996], [-5.964, 8.285, 16.222], [-0.725, 6.813, 16.311], [-8.971, 7.611, 17.692], [-3.688, 6.125, 17.825], [1.744, 4.884, 17.55], [-6.886, 4.999, 17.828], [-1.286, 3.735, 17.655], [-8.119, 10.49, 17.611], [-5.958, 8.314, 19.217], [-0.453, 6.989, 19.208], [0.856, 1.659, 19.054], [-7.99, 6.304, 20.097], [-2.402, 4.98, 20.026], [2.879, 3.65, 19.986], [-6.561, 11.029, 20.056], [-5.307, 5.634, 20.14], [0.257, 4.306, 20.015], [-8.566, 9.005, 20.954], [-3.28, 7.628, 20.946], [-1.766, 2.301, 20.807], [-11.614, 8.22, 22.498], [-6.495, 6.936, 22.437], [-0.845, 5.641, 22.331], [-5.576, 9.745, 22.522], [-3.935, 4.5, 22.378], [1.366, 3.046, 22.388]]}, "structure_relaxed_in_r2scan": {"lattice_angstrom": [[4.014, 4.014, 0.0], [-12.041, 8.028, 0.0], [5.424, -1.074, 39.846]], "species": ["Zr", "Zr", "Zr", "Ga", "Ga", "Ga", "Ga", "Ga", "Ga", "Zr", "Zr", "Zr", "As", "As", "Zr", "Zr", "Zr", "Zr", "Zr", "As", "As", "As", "Zr", "Zr", "Al", "Al", "Al", "Al", "Al", "As", "As", "As", "As", "As", "Al", "Al", "Al", "Al", "Al", "As", "As", "As", "As", "As", "Al", "Al", "Al", "Al", "Al", "As", "As", "As", "As", "As", "Al", "Al", "Al", "Al", "Al", "As", "As", "As", "As", "As", "Al", "Al", "Al", "Al", "Al", "As", "As", "As", "As", "As", "Al", "Al", "Al", "Al", "Al", "As", "As", "As", "As", "As", "Al", "Al", "Al", "Al", "Al", "As", "As", "As", "As", "As", "Al", "Al", "Al", "Al", "Al", "As", "As", "As", "As", "As", "As", "Zr", "Zr", "Zr", "Zr", "Zr", "Zr", "Zr", "Zr", "Zr", "Ga", "Ga", "Ga", "Ga", "Ga", "Ga", "Zr", "Zr", "Zr", "Zr", "Zr", "Zr", "Zr", "Zr", "Zr", "Zr", "Zr", "Zr", "Ga", "Ga", "Ga", "Ga", "Ga", "Ga", "Zr", "Zr", "Zr", "Zr", "Zr", "Zr", "Zr", "Zr", "Zr"], "cartesian_positions_angstrom": [[-3.152, 7.418, -16.181], [-8.743, 8.702, -16.036], [-2.009, 2.05, -15.915], [-6.819, 10.671, -15.371], [-5.159, 5.479, -15.374], [-7.82, 6.132, -15.257], [-2.652, 4.776, -15.024], [2.693, 3.324, -14.993], [0.014, 4.07, -14.894], [-5.767, 8.166, -14.676], [0.553, 1.372, -14.216], [-0.565, 6.771, -14.21], [-2.718, 8.273, -13.566], [-9.575, 7.779, -13.439], [-7.898, 9.916, -12.729], [-4.187, 6.135, -12.692], [1.892, 4.076, -12.425], [-1.922, 4.013, -12.448], [-8.011, 6.104, -12.148], [-6.022, 8.058, -12.013], [-0.208, 2.218, -11.662], [0.187, 5.887, -11.649], [-1.511, 7.754, -11.215], [-10.658, 8.331, -11.104], [-8.884, 10.337, -10.156], [-3.183, 5.704, -10.153], [-5.928, 9.89, -9.943], [-6.087, 6.172, -9.943], [-2.009, 2.025, -9.907], [2.085, 3.981, -8.606], [-2.071, 7.895, -8.547], [-2.08, 4.064, -8.594], [-9.956, 8.161, -8.509], [-6.015, 8.03, -8.376], [0.001, 4.019, -7.188], [-4.068, 3.939, -7.124], [-11.992, 8.105, -7.115], [-3.988, 8.005, -7.051], [-8.028, 8.048, -7.034], [-0.003, 2.056, -5.686], [-8.025, 6.016, -5.652], [-8.027, 10.09, -5.676], [0.005, 5.978, -5.686], [-4.014, 5.968, -5.68], [-6.021, 10.034, -4.257], [-2.007, 6.021, -4.257], [-6.021, 6.021, -4.257], [-10.034, 10.034, -4.257], [-2.007, 2.007, -4.257], [-10.034, 8.028, -2.838], [-2.007, 8.028, -2.838], [-6.021, 8.028, -2.838], [2.007, 4.014, -2.838], [-2.007, 4.014, -2.838], [-4.014, 8.028, -1.419], [0.0, 4.014, -1.419], [-4.014, 4.014, -1.419], [-8.028, 8.028, -1.419], [4.014, 4.014, -1.419], [-8.028, 6.021, 0.0], [0.0, 6.021, 0.0], [-4.014, 6.021, 0.0], [-8.028, 10.034, 0.0], [0.0, 2.007, 0.0], [-2.007, 6.021, 1.419], [2.007, 2.007, 1.419], [-2.007, 2.007, 1.419], [-6.021, 6.021, 1.419], [-6.021, 10.034, 1.419], [-2.007, 8.028, 2.838], [2.007, 4.014, 2.838], [-2.007, 4.014, 2.838], [-6.021, 8.028, 2.838], [-10.034, 8.028, 2.838], [0.0, 4.014, 4.257], [-8.028, 8.028, 4.257], [4.014, 4.014, 4.257], [-4.014, 4.014, 4.257], [-4.014, 8.028, 4.257], [0.009, 6.02, 5.674], [-7.986, 10.037, 5.693], [0.021, 2.007, 5.648], [-4.068, 6.015, 5.684], [-8.008, 6.024, 5.713], [-2.041, 5.976, 7.034], [2.021, 2.031, 7.057], [-1.968, 2.005, 7.067], [-5.984, 10.053, 7.144], [-6.032, 6.014, 7.19], [-2.014, 7.909, 8.508], [-1.946, 3.998, 8.487], [2.02, 4.023, 8.49], [-10.046, 8.104, 8.524], [-6.0, 8.075, 8.652], [-3.953, 3.602, 9.841], [-8.082, 8.461, 9.94], [0.052, 4.061, 9.958], [-3.946, 7.669, 10.018], [-0.023, 0.207, 9.944], [-4.18, 5.563, 11.164], [-0.309, 2.151, 11.394], [-8.154, 10.367, 11.545], [0.479, 5.876, 11.582], [-8.414, 7.559, 12.148], [-3.174, 8.152, 12.318], [-1.904, 5.466, 12.798], [1.455, 3.384, 12.938], [-6.09, 6.534, 12.982], [-11.336, 8.336, 13.031], [-5.515, 9.428, 13.046], [-4.454, 3.936, 13.322], [-1.784, 2.354, 13.975], [-8.493, 9.12, 14.386], [-3.359, 7.555, 14.886], [-0.003, 4.388, 15.088], [2.959, 3.81, 15.205], [-6.446, 11.025, 15.303], [-7.923, 6.305, 15.348], [-2.712, 4.734, 15.4], [-5.336, 5.54, 15.486], [0.911, 1.763, 15.986], [-5.967, 8.29, 16.194], [-0.748, 6.854, 16.284], [-8.996, 7.621, 17.678], [-3.707, 6.132, 17.754], [1.694, 4.866, 17.532], [-6.904, 5.025, 17.802], [-1.331, 3.72, 17.634], [-8.086, 10.506, 17.609], [-5.963, 8.311, 19.171], [-0.503, 6.986, 19.164], [0.847, 1.663, 19.042], [-8.001, 6.323, 20.052], [-2.481, 4.97, 19.972], [2.859, 3.667, 19.951], [-6.576, 11.032, 20.049], [-5.294, 5.649, 20.074], [0.21, 4.302, 19.971], [-8.587, 9.015, 20.921], [-3.27, 7.637, 20.867], [-1.809, 2.31, 20.799], [-11.664, 8.224, 22.432], [-6.453, 6.952, 22.358], [-0.948, 5.592, 22.25], [-5.512, 9.781, 22.455], [-4.017, 4.452, 22.31], [1.343, 3.046, 22.311]]}}, {"contact_face": "(110)", "contact_strains_percent": [4.5, -0.2], "area_angstrom2": 80.6, "formula": "Al39As45Ga18Zr41", "electron_barrier_eV": 0.56, "hole_barrier_eV": 1.44, "interface_energy_J_per_m2": 0.23, "rough_electron_barriers_at_the_semiconductors_upper_and_lower_faces_from_the_field_in_its_middle_eV": [0.43, 0.68], "k_mesh": [6, 2, 1], "largest_force_eV_per_angstrom": 0.116, "relaxation_settled": true, "thickest_mixed_layer_angstrom": 2.3, "contact_atoms": 59, "contact_atoms_over_3.6_angstrom_from_the_semiconductors": 31, "structure_from_the_learned_potential": {"lattice_angstrom": [[4.014, 4.014, 0.0], [-12.041, 8.028, 0.0], [5.944, -3.635, 38.931]], "species": ["Zr", "Zr", "Zr", "Ga", "Ga", "Ga", "Ga", "Ga", "Ga", "Zr", "Zr", "Zr", "As", "Zr", "Zr", "Zr", "Zr", "Zr", "As", "As", "As", "Zr", "As", "Zr", "Al", "Al", "Al", "Al", "Al", "As", "As", "As", "As", "As", "Al", "Al", "Al", "Al", "Al", "As", "As", "As", "As", "As", "Al", "Al", "Al", "Al", "Al", "As", "As", "As", "As", "As", "Al", "Al", "Al", "Al", "Al", "As", "As", "As", "As", "As", "Al", "Al", "Al", "Al", "Al", "As", "As", "As", "As", "As", "Al", "Al", "Al", "Al", "Al", "As", "As", "As", "As", "As", "Al", "Al", "Al", "Al", "Al", "As", "As", "As", "As", "As", "Al", "Al", "Al", "Al", "Zr", "As", "As", "As", "Zr", "Zr", "As", "As", "Zr", "Zr", "Zr", "Zr", "Ga", "Ga", "Ga", "Ga", "Ga", "Ga", "Zr", "Zr", "Zr", "Zr", "Zr", "Zr", "Zr", "Zr", "Zr", "Zr", "Zr", "Zr", "Ga", "Ga", "Ga", "Ga", "Ga", "Ga", "Zr", "Zr", "Zr", "Zr", "Zr", "Zr", "Zr", "Zr", "Zr"], "cartesian_positions_angstrom": [[-2.01, 1.568, -16.254], [-8.708, 8.246, -16.197], [-3.313, 6.97, -16.14], [-0.658, 6.295, -15.517], [2.591, 2.852, -15.394], [0.581, 0.848, -15.368], [-5.962, 7.614, -15.38], [-7.922, 5.653, -15.313], [-2.55, 4.383, -15.229], [-6.658, 10.288, -14.468], [-5.25, 4.984, -14.371], [-0.124, 3.394, -14.144], [0.997, 5.977, -13.593], [-7.52, 7.462, -13.126], [3.06, 4.229, -13.11], [-9.969, 9.294, -13.092], [-4.352, 8.03, -13.089], [-1.832, 6.164, -12.955], [-4.316, 5.609, -11.807], [-7.667, 9.985, -11.779], [-0.092, 2.085, -11.46], [-2.423, 3.644, -11.49], [-8.047, 5.817, -11.175], [0.732, 4.594, -11.214], [-9.84, 10.053, -10.232], [-1.265, 6.169, -10.022], [-5.966, 5.993, -9.967], [-6.035, 10.02, -9.906], [-2.783, 2.106, -9.036], [-10.018, 8.11, -8.637], [-1.992, 8.024, -8.538], [-2.035, 4.266, -8.488], [2.021, 3.878, -8.532], [-6.03, 8.0, -8.532], [-11.971, 8.03, -7.142], [-8.038, 8.012, -7.128], [-4.019, 8.035, -7.126], [-0.008, 3.94, -7.082], [-4.073, 4.083, -7.049], [-0.016, 1.96, -5.676], [-8.033, 6.021, -5.698], [-8.022, 10.034, -5.718], [0.027, 6.008, -5.718], [-4.016, 6.068, -5.654], [-6.021, 10.034, -4.257], [-2.007, 6.021, -4.257], [-6.021, 6.021, -4.257], [-10.034, 10.034, -4.257], [-2.007, 2.007, -4.257], [-10.034, 8.028, -2.838], [-2.007, 8.028, -2.838], [-6.021, 8.028, -2.838], [2.007, 4.014, -2.838], [-2.007, 4.014, -2.838], [-4.014, 8.028, -1.419], [0.0, 4.014, -1.419], [-4.014, 4.014, -1.419], [-8.028, 8.028, -1.419], [4.014, 4.014, -1.419], [-8.028, 6.021, 0.0], [0.0, 6.021, 0.0], [-4.014, 6.021, 0.0], [-8.028, 10.034, 0.0], [0.0, 2.007, 0.0], [-2.007, 6.021, 1.419], [2.007, 2.007, 1.419], [-2.007, 2.007, 1.419], [-6.021, 6.021, 1.419], [-6.021, 10.034, 1.419], [-2.007, 8.028, 2.838], [2.007, 4.014, 2.838], [-2.007, 4.014, 2.838], [-6.021, 8.028, 2.838], [-10.034, 8.028, 2.838], [0.0, 4.014, 4.257], [-8.028, 8.028, 4.257], [4.014, 4.014, 4.257], [-4.014, 4.014, 4.257], [-4.014, 8.028, 4.257], [0.017, 6.003, 5.696], [-8.128, 10.064, 5.709], [0.001, 2.021, 5.724], [-3.936, 5.997, 5.694], [-8.035, 6.02, 5.651], [-6.07, 10.117, 6.976], [-5.99, 5.933, 6.979], [-1.933, 5.871, 7.169], [-2.013, 2.014, 7.148], [1.936, 2.176, 7.234], [-6.006, 8.025, 8.237], [-1.905, 7.974, 8.483], [-10.086, 8.052, 8.509], [-1.77, 3.916, 8.678], [1.807, 4.166, 8.784], [-4.03, 8.048, 9.594], [-7.943, 7.955, 9.638], [-3.863, 4.315, 9.834], [3.926, 3.929, 9.905], [-2.327, 2.19, 10.949], [-7.931, 5.939, 11.153], [-7.935, 9.828, 11.194], [-4.214, 6.283, 11.244], [-1.912, 7.916, 11.855], [-9.925, 7.763, 11.897], [0.112, 1.517, 11.909], [-0.622, 5.291, 11.912], [-6.078, 8.022, 12.293], [2.675, 3.171, 13.119], [-2.854, 4.692, 13.114], [-8.054, 5.953, 13.866], [-2.044, 2.0, 13.926], [-3.48, 7.301, 14.216], [-8.629, 8.618, 14.252], [-6.722, 10.508, 14.255], [-5.399, 5.349, 14.26], [-0.037, 3.928, 14.058], [0.64, 1.214, 14.83], [-0.747, 6.6, 14.82], [-6.05, 7.941, 15.379], [-9.141, 7.018, 16.682], [-3.676, 5.603, 16.505], [1.633, 4.391, 16.3], [-8.397, 10.318, 16.518], [-6.985, 4.855, 16.669], [-1.653, 3.532, 16.356], [-6.05, 7.956, 18.174], [-0.691, 6.589, 17.895], [0.63, 1.279, 17.916], [-6.762, 10.674, 18.964], [-5.316, 5.227, 18.9], [0.009, 3.95, 18.761], [-8.742, 8.699, 18.898], [-3.359, 7.21, 18.909], [-2.032, 1.921, 18.772], [2.639, 3.304, 19.764], [-8.053, 5.947, 19.752], [-2.662, 4.567, 19.716], [-7.111, 8.939, 21.25], [-1.776, 7.618, 21.249], [-0.402, 2.333, 21.193], [-10.254, 8.368, 21.288], [-5.056, 6.86, 21.217], [0.406, 5.597, 21.201]]}, "structure_relaxed_in_r2scan": {"lattice_angstrom": [[4.014, 4.014, 0.0], [-12.041, 8.028, 0.0], [5.953, -3.646, 38.822]], "species": ["Zr", "Zr", "Zr", "Ga", "Ga", "Ga", "Ga", "Ga", "Ga", "Zr", "Zr", "Zr", "As", "Zr", "Zr", "Zr", "Zr", "Zr", "As", "As", "As", "Zr", "As", "Zr", "Al", "Al", "Al", "Al", "Al", "As", "As", "As", "As", "As", "Al", "Al", "Al", "Al", "Al", "As", "As", "As", "As", "As", "Al", "Al", "Al", "Al", "Al", "As", "As", "As", "As", "As", "Al", "Al", "Al", "Al", "Al", "As", "As", "As", "As", "As", "Al", "Al", "Al", "Al", "Al", "As", "As", "As", "As", "As", "Al", "Al", "Al", "Al", "Al", "As", "As", "As", "As", "As", "Al", "Al", "Al", "Al", "Al", "As", "As", "As", "As", "As", "Al", "Al", "Al", "Al", "Zr", "As", "As", "As", "Zr", "Zr", "As", "As", "Zr", "Zr", "Zr", "Zr", "Ga", "Ga", "Ga", "Ga", "Ga", "Ga", "Zr", "Zr", "Zr", "Zr", "Zr", "Zr", "Zr", "Zr", "Zr", "Zr", "Zr", "Zr", "Ga", "Ga", "Ga", "Ga", "Ga", "Ga", "Zr", "Zr", "Zr", "Zr", "Zr", "Zr", "Zr", "Zr", "Zr"], "cartesian_positions_angstrom": [[-2.009, 1.58, -16.22], [-8.675, 8.297, -16.206], [-3.334, 7.009, -16.15], [-0.686, 6.296, -15.479], [2.629, 2.879, -15.387], [0.603, 0.86, -15.354], [-5.993, 7.63, -15.383], [-7.959, 5.663, -15.302], [-2.568, 4.4, -15.196], [-6.664, 10.3, -14.445], [-5.284, 5.013, -14.411], [-0.05, 3.458, -14.214], [0.996, 5.979, -13.594], [-7.542, 7.427, -13.107], [3.08, 4.225, -13.077], [-9.968, 9.354, -13.068], [-4.398, 7.983, -13.084], [-1.827, 6.203, -12.897], [-4.348, 5.556, -11.813], [-7.65, 9.904, -11.77], [-0.092, 2.082, -11.448], [-2.382, 3.655, -11.51], [-8.024, 5.735, -11.15], [0.756, 4.592, -11.253], [-9.832, 10.092, -10.234], [-1.25, 6.12, -9.977], [-5.956, 5.996, -9.955], [-6.024, 10.026, -9.906], [-2.792, 2.122, -9.082], [-10.012, 8.121, -8.636], [-1.987, 8.02, -8.527], [-2.026, 4.257, -8.454], [2.031, 3.902, -8.524], [-6.031, 8.006, -8.511], [-11.971, 8.044, -7.145], [-8.042, 8.01, -7.124], [-4.012, 8.02, -7.123], [0.005, 3.961, -7.095], [-4.066, 4.041, -7.058], [-0.009, 1.976, -5.667], [-8.034, 6.014, -5.685], [-8.021, 10.041, -5.709], [0.012, 6.0, -5.676], [-4.018, 6.045, -5.649], [-6.021, 10.034, -4.257], [-2.007, 6.021, -4.257], [-6.021, 6.021, -4.257], [-10.034, 10.034, -4.257], [-2.007, 2.007, -4.257], [-10.034, 8.028, -2.838], [-2.007, 8.028, -2.838], [-6.021, 8.028, -2.838], [2.007, 4.014, -2.838], [-2.007, 4.014, -2.838], [-4.014, 8.028, -1.419], [0.0, 4.014, -1.419], [-4.014, 4.014, -1.419], [-8.028, 8.028, -1.419], [4.014, 4.014, -1.419], [-8.028, 6.021, 0.0], [0.0, 6.021, 0.0], [-4.014, 6.021, 0.0], [-8.028, 10.034, 0.0], [0.0, 2.007, 0.0], [-2.007, 6.021, 1.419], [2.007, 2.007, 1.419], [-2.007, 2.007, 1.419], [-6.021, 6.021, 1.419], [-6.021, 10.034, 1.419], [-2.007, 8.028, 2.838], [2.007, 4.014, 2.838], [-2.007, 4.014, 2.838], [-6.021, 8.028, 2.838], [-10.034, 8.028, 2.838], [0.0, 4.014, 4.257], [-8.028, 8.028, 4.257], [4.014, 4.014, 4.257], [-4.014, 4.014, 4.257], [-4.014, 8.028, 4.257], [0.012, 6.007, 5.687], [-8.127, 10.061, 5.699], [-0.002, 2.018, 5.713], [-3.934, 5.999, 5.683], [-8.034, 6.022, 5.648], [-6.07, 10.126, 6.994], [-5.987, 5.928, 6.99], [-1.941, 5.876, 7.176], [-2.015, 2.002, 7.153], [1.939, 2.157, 7.24], [-6.009, 8.026, 8.224], [-1.911, 7.97, 8.499], [-10.104, 8.054, 8.538], [-1.762, 3.919, 8.668], [1.785, 4.15, 8.757], [-4.056, 8.044, 9.625], [-7.935, 7.941, 9.643], [-3.848, 4.35, 9.826], [3.888, 3.905, 9.958], [-2.308, 2.137, 10.898], [-7.936, 5.941, 11.158], [-7.948, 9.809, 11.228], [-4.206, 6.267, 11.272], [-1.895, 7.879, 11.843], [-9.929, 7.766, 11.924], [0.072, 1.533, 11.94], [-0.61, 5.274, 11.928], [-6.08, 7.989, 12.332], [2.702, 3.218, 13.172], [-2.828, 4.677, 13.161], [-8.069, 5.961, 13.873], [-2.03, 2.004, 13.926], [-3.48, 7.292, 14.198], [-8.621, 8.635, 14.257], [-6.731, 10.48, 14.26], [-5.404, 5.38, 14.229], [-0.032, 3.924, 14.073], [0.665, 1.21, 14.816], [-0.731, 6.628, 14.836], [-6.042, 7.947, 15.367], [-9.139, 7.025, 16.629], [-3.699, 5.612, 16.488], [1.66, 4.388, 16.283], [-8.382, 10.309, 16.526], [-6.974, 4.844, 16.622], [-1.668, 3.542, 16.345], [-6.054, 7.95, 18.076], [-0.702, 6.613, 17.869], [0.646, 1.31, 17.886], [-6.74, 10.688, 18.916], [-5.325, 5.248, 18.859], [0.018, 3.972, 18.712], [-8.752, 8.66, 18.883], [-3.363, 7.224, 18.861], [-2.032, 1.913, 18.727], [2.645, 3.296, 19.696], [-8.052, 5.939, 19.736], [-2.649, 4.573, 19.673], [-7.092, 8.932, 21.178], [-1.737, 7.608, 21.156], [-0.407, 2.318, 21.09], [-10.314, 8.36, 21.239], [-5.025, 6.892, 21.163], [0.394, 5.594, 21.113]]}}], "notes_on_the_results": {"notes": ["in cells 1 and 2 the two interfaces together are rich in the semiconductor's anions, as the search could choose among a face's endings and add atoms; a real contact with fewer to draw on could have another barrier", "in all of its cells the two crystals have mixed, so the interface isn't abrupt: the barrier there is that of the mixed layer found, and not of the contact's own crystal and face, and the interface energy includes the heat of that reaction, as far as this thin cell and short search let it go", "the search could add or remove atoms at the chemical potentials given, as if from a reservoir, and the interface energy includes what that gained; had the two crystals been their only source, with pure elements left over, the same cells would give 0.82 J/m², or less if those elements reacted in turn"]}, "run_times": ["structure search with the learned potential PET-MAD, 3 runs (143 to 147 atoms): 591 to 1,027 s each on 16 vCPUs (AMD EPYC).", "r²SCAN relaxation in our DFT code, 2 runs (143 to 147 atoms): 154 to 394 s each on 16 vCPUs (AMD EPYC).", "r²SCAN single point in our DFT code (147 atoms): 858 s on 16 vCPUs (AMD EPYC).", "r²SCAN single point in our DFT code (143 atoms): 235 s on 16 vCPUs (Intel Xeon)."]}